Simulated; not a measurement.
{"formula": "KAcCuO3", "space_group": "C2/m", "property": "relaxed structure and formation energy", "method": {"name": "r²SCAN", "program": "dft", "known_error": "On oxides and halides in our tests, it missed measured formation enthalpies by 0.07 eV per atom and volumes by 1% on average."}, "notes": ["A learned potential took the relaxation's first steps, and DFT finished it. No distortion of lower symmetry was looked for, except any that an order of spins or orbitals brings, so the crystal may be unstable against one.", "The values with spin–orbit coupling rest on a further run, with no atom moved and the spins started along c. All the others leave it out.", "The hull is built from a list of measured and predicted phases of these elements, in the same method. Most of those were relaxed by a learned potential and then loosely by DFT, which in a few left the potential's cell as it was.", "In our tests the cohesive energies of 22 transition metals missed by 0.4 eV per atom on average, and a compound carries its elements' errors in proportion.", "A label such as O1 counts that element's sites, in the structure's order.", "The formation energy is relative to bcc K, fcc Cu, fcc Ac and O₂ molecules.", "Our list of phases has no other structure of this formula, so none was compared.", "r²SCAN binds monovalent Cu in oxides too weakly against divalent Cu and the metal, by about 0.1 eV for each Cu atom in our test against measurement. So it makes Cu₂O unstable against CuO and Cu, though the real one is stable.", "Actinium has no stable isotope, so this crystal is radioactive.", "Its gap is called direct or indirect in the zone of the magnetic cell, which is twice as large as the crystal's primitive cell and folds its bands.", "r²SCAN can choose the wrong magnetic order, or give one to a crystal that really has none."], "caution": "Some of these results are doubtful; see the notes after them.", "values": {"formation_energy_eV_per_atom": -2.159, "energy_above_hull_meV_per_atom": 9, "cohesive_energy_eV_per_atom": 4.96, "band_gap_eV": 1.09, "gap_is_direct": false, "least_direct_gap_eV": 1.14, "density_g_per_cm3": 6.41, "volume_Å3_per_atom": 16.3, "magnetic_order": "antiferromagnetic", "kind_of_order_is_decided_in_this_method": true, "net_moment_μB_per_formula_unit": 0.0, "formation_energy_with_spin_orbit_eV_per_atom": -2.159, "band_gap_with_spin_orbit_eV": 1.07, "dimensions_of_bonding": 3, "is_polar": false, "nearest_neighbours_Å": {"Cu–O": 1.92, "Ac–O": 2.52, "K–O": 2.76}, "neighbours": {"K": "7 O at 2.76 to 2.95 Å", "Cu": "4 O (1 at 1.92, 1 at 1.94 and 2 at 2.02 Å) [CuO₄ square]", "Ac": "7 O at 2.52 to 2.66 Å", "O1": "2 Cu at 2.02 Å (175° apart), 2 Ac at 2.52 and 2.56 Å and 2 K at 2.76 and 2.80 Å", "O2": "1 Cu at 1.94 Å, 3 Ac (1 at 2.54 and 2 at 2.66 Å) and 2 K at 2.95 Å", "O3": "1 Cu at 1.92 Å, 2 Ac at 2.54 Å and 3 K at 2.88 Å"}, "shortest_distances_of_other_pairs_Å": {"Cu–Ac": 3.28, "K–Cu": 3.36, "Cu–Cu": 3.39, "K–K": 3.57, "K–Ac": 3.6, "Ac–Ac": 3.91}, "lowest_mixture_of_other_formulas": [{"formula": "K3Cu2O4", "space_group": "Cmcm", "share_of_atoms": 0.375, "formation_energy_eV_per_atom": -1.217, "structure_is_from": "the Materials Project"}, {"formula": "Ac2CuO4", "space_group": "I4/mmm", "share_of_atoms": 0.292, "formation_energy_eV_per_atom": -2.829, "structure_is_from": "our own calculations"}, {"formula": "Ac2O3", "space_group": "P-3m1", "share_of_atoms": 0.208, "formation_energy_eV_per_atom": -3.6, "structure_is_from": "the Materials Project"}, {"formula": "KCuO", "space_group": "I4/mmm", "share_of_atoms": 0.125, "formation_energy_eV_per_atom": -1.091, "structure_is_from": "the Materials Project"}], "energy_above_that_mixture_meV_per_atom": 9}, "structure": {"cell": {"a": 13.58, "b": 4.036, "c": 7.462, "beta": 107.03}, "sites": [["K", "4i", 0.1374, 0, 0.0659], ["Cu", "4i", 0.4932, 0, 0.7235], ["Ac", "4i", 0.1512, 0, 0.5918], ["O", "4i", 0.007, 0, 0.289], ["O", "4i", 0.3439, 0, 0.6372], ["O", "4i", 0.3589, 0, 0.208]], "relaxed_in": "r²SCAN", "before_relaxation": {"source": "a calculated one from the Alexandria database", "space_group": "C2/m", "cell": {"a": 13.577, "b": 4.086, "c": 7.571, "beta": 106.65}, "sites": [["K", "4i", 0.1377, 0, 0.0645], ["Cu", "4i", 0.4931, 0, 0.7193], ["Ac", "4i", 0.1505, 0, 0.5887], ["O", "4i", 0.0069, 0, 0.2902], ["O", "4i", 0.3429, 0, 0.6361], ["O", "4i", 0.3582, 0, 0.2137]]}}, "notes_on_the_results": {"notes": ["Through its 4 O, Cu shares edges with 4 Ac, and corners with 2 Cu (Cu–O–Cu 175°) and 1 Ac. Through its 7 O, Ac shares edges with 4 Cu and 5 Ac, and a corner with 1 Cu. That count leaves out K.", "Without a U, the gap in r²SCAN of a compound with moments on an open d shell can be several times too narrow."]}, "run_times": {"relaxation_and_ground_state": ["The learned potential PET-MAD, first guess at the structure, which DFT may not use (12 atoms): 15 s on 4 vCPUs (AMD EPYC).", "r²SCAN single point, 6 runs (12 atoms): from 33 s (144 k-points, light settings) to 4.6 min (60 k-points, spin-polarised) on 4 vCPUs (Intel Xeon), summing to 12 min.", "r²SCAN single point, 14 runs: from 16 s to 4.5 min (both of those: 24 atoms, 80 k-points, spin-polarised, light settings) on 16 vCPUs, summing to 18 min.", "r²SCAN relaxation, 4 runs: from 66 s (12 atoms, 200 k-points, 7 steps) to 6.1 min (24 atoms, 24 k-points, spin-polarised, 7 steps) on 16 vCPUs, summing to 10 min.", "r²SCAN single point with band energies, 4 runs (24 atoms, spin-polarised): from 53 s (18 k-points, bands at 13 k-points) to 4.3 min (120 k-points, bands at 105 k-points) on 16 vCPUs (Intel Xeon), summing to 9.8 min.", "r²SCAN+SOC single point with band energies (24 atoms, 18 k-points, bands at 13 k-points): 7.2 min on 16 vCPUs (Intel Xeon).", "Together these used 13 vCPU-hours."]}}